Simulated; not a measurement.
{"formula": "Li2MnCrO4", "space_group": "C2/c", "property": "effective masses", "method": {"name": "r²SCAN+U without spin–orbit coupling or phonons, as the bare bands' conductivity masses, averaged over each edge's carriers at 300 K", "program": "The DFT code and BoltzTraP2 26.3.1"}, "notes": ["A carrier's mass is the harmonic mean over directions.", "The distance to the next band is the least at one k-point, among the states within 0.1 eV of the edge.", "The moments are held in their order, which a real crystal may have lost at 300 K. Another order, even of nearly the same energy, can halve or double a heavy mass.", "Values are capped at 50 mₑ. A heavier mass is only rough, and the interpolation's noise can make it far too light.", "These masses can depend strongly on the U, and with the same U two codes differed by a quarter in one of our tests. Real carriers in such a crystal may hop as small polarons, which are left out.", "Coordinates of k are in the reciprocal axes of the conventional cell.", "The remaining notes are on the crystal's structure and ground state.", "In our tests on oxides, the gap in r²SCAN with a U missed measured ones by 0.5 eV on average, and was about as often too wide as too narrow.", "r²SCAN+U can choose the wrong magnetic order, or give one to a crystal that really has none."], "caution": "Some of these results are doubtful; see the notes after them.", "values": {"electron_mass_mₑ": 3.5, "electron_masses_by_direction_mₑ": {"along b": 2.4, "along a": 2.9, "normal to the ab plane": 9.7}, "electron_density_of_states_mass_mₑ": 5.6, "effective_density_of_conduction_states_at_300_K_per_cm3": 3.3e+20, "conduction_bottom_at": "zone-boundary point k = (1, 0, −0.5)", "distance_to_the_next_conduction_band_of_its_spin_eV": 1.23, "hole_mass_mₑ": 2.6, "hole_masses_by_direction_mₑ": {"at 2° from the normal to the ab plane": 1.6, "along b": 2.1, "at 2° from a": "over 50"}, "hole_density_of_states_mass_mₑ": 6.1, "effective_density_of_valence_states_at_300_K_per_cm3": 3.8e+20, "valence_top_at": "near k = (0.4, 0, −0.2)", "distance_to_the_next_valence_band_of_its_spin_eV": 0.46}, "structure": {"cell": {"a": 8.075, "b": 8.17, "c": 5.869, "beta": 132.33}, "sites": [["Li", "4a", 0, 0, 0], ["Li", "4c", 0.25, 0.25, 0], ["Mn", "4d", 0.25, 0.25, 0.5], ["Cr", "4b", 0, 0.5, 0], ["O", "8f", 0.0197, 0.2567, 0.5135], ["O", "8f", 0.2292, 0.4897, 0.4643]], "relaxed_in": "r²SCAN+U (U = 1.7 eV on Mn and 1 eV on Cr)", "starting_structure": "a calculated one from the Materials Project"}, "ground_state": {"method": "r²SCAN+U", "program": "dft", "energy_above_hull_meV_per_atom": 18, "magnetic_order": "antiferromagnetic"}, "notes_on_the_results": {"notes": ["Holes, whose edge lies at a point near k = (0.4, 0, −0.2): 1.56 mₑ at 2° from the normal to the ab plane, 2.06 along b and 50 at 2° from a, with a harmonic mean of 2.61. Their density-of-states mass, with all bands and valleys, is 6.11 mₑ. At the edge's own wavevector, the next band of its spin lies 0.85 eV lower. Among the states within 0.1 eV of the edge, that vertical distance falls to about 0.46 eV.", "The gap of these bands, 1.70 eV, is well under HSE06's, 3.20, but HSE06 can overstate the gaps of such compounds, so either may be the nearer."], "on_the_method": {"known_error": "We have no test on magnets or on bands as narrow as its electrons', whose masses depend strongly on the functional and the U, and whose real carriers often hop as small polarons."}}, "run_times": {"this_property": ["r²SCAN+U single point with band energies, 6 runs (16 atoms, 300 k-points, spin-polarised): from 24 s (bands at 2 k-points) to 56 s (bands at 269 k-points) on 16 vCPUs (Intel Xeon), summing to 4.0 min.", "BoltzTraP2, band interpolation and Boltzmann transport (16 atoms, 4 bands, 698 irreducible k-points): 11 s on 4 vCPUs (AMD EPYC).", "Together these used 65 vCPU-minutes."]}}